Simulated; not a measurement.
{"reaction": "[HfPh4]2 → 2 HfPh4", "what": "Splitting the dimer of tetraphenylhafnium, in the gas", "ligands": {"Ph": "phenyl"}, "about": "Each species is calculated as one uncharged molecule in vacuum, in its lowest form found, whatever its form in a real solid, liquid or vapour. Molecules are chosen to fill series, and some have never been made.", "series": ["Splitting the dimer of MPh4, in the gas", "Splitting the dimer of HfZ4, in the gas"], "method": {"program": "The DFT code, in Gaussian basis sets, with all electrons and scalar relativity (X2C).", "structures": "Shapes, conformers and spins were searched with the learned potential OrbMol-v2. The lowest few of each spin were then relaxed in PBE0-D3(BJ), which also gave the harmonic vibrations. That used x2c-TZVPPall on C and H, and the energies' basis on other atoms.", "energies": "Single points on those structures, each with a search for lower electronic states, in x2c-TZVPPall (quadruple zeta from K on) with added diffuse functions, and with no counterpoise correction. Open shells are unrestricted, and so is a singlet where that lowers it. Each species has the spin that is lowest in ωB97M-V, which is the main method. ωB97M(2) is a double hybrid.", "thermal_terms": "An ideal gas at 1 bar, of rigid rotors with PBE0-D3(BJ)'s unscaled harmonic vibrations. The entropy of modes under about 100 cm⁻¹ is damped by Grimme's formula. Only one conformer counts, so entropies and free energies of floppy molecules are rough. All the methods share these terms, and the spin–orbit shift.", "charges_and_bond_orders": "Intrinsic charges and spin populations come from the DFT code's own form of intrinsic atomic orbitals, and bond orders are Wiberg–Mayer indices in similar orbitals.", "spin_orbit_coupling": "Its shift is that of self-consistent two-component PBE0, in a triple-zeta basis with spin–orbit core potentials on heavy atoms. A light degenerate radical has its first-order lowering instead, and a free F, Cl or Br atom has its hydride's shift plus that lowering (an atom's from the DFT code's built-in PBE atom)."}, "check_against_measurements": "This reaction counts as unchecked, as the check had too few cases like it. On 20 measured enthalpies of splitting dimers (halides of Li, Na, K, Al, Ga, In, Sn and Fe, and Al2Me6), ωB97M-V is off by a mean of 5 kJ/mol (3.1%), and passes the marks that were set beforehand.", "check_of_the_search": "Of 139 random reactions that were searched again, with 2.5 times the effort and other random starts, 0 of 263 species and 2 of 32 saddles came out over 4 kJ/mol lower. The largest fall in a barrier was 41 kJ/mol (13%). The reaction enthalpies moved by a mean of 0.1 kJ/mol (0.04%). That leaves out 1 whose repeat hadn't ended.", "products_less_reactants": {"enthalpy_at_298_K_kJ_per_mol": {"ωB97M-V": 98.3, "PBE0-D3(BJ)": 80.5, "r²SCAN-D4": 69.2, "ωB97M(2)": 117.1}, "agreement": "The 4 values agree on its sign. They span 48 kJ/mol, or 49% of ωB97M-V's.", "its_parts_kJ_per_mol": {"ωB97M-V electronic energy": 107.1, "spin–orbit shift": -0.7, "PBE0-D3(BJ) zero-point energy": -10.1, "heating to 298 K": 1.9}, "PBE0-D3(BJ)_entropy_at_298_K_J_per_mol_K": 269, "ωB97M-V_Gibbs_energy_at_1_bar_kJ_per_mol": {"298 K": 18, "500 K": -36, "700 K": -89}, "D3(BJ)_dispersion's_part_of_PBE0's_value_kJ_per_mol": 107.4}, "ceilings_on_the_rate": {"method": "A rough ceiling, as no path was searched: the equilibrium constant, times the rate at which the two products would rejoin if every collision of hard spheres 5 Å across did so, and at most kT/h. A barrier to rejoining, a change of spin or the need to line up makes the real rate lower, perhaps by powers of ten. It's the forward rate alone, in the high-pressure limit, so a small molecule at a reactor's pressure can be far slower, and a surface far faster. The rates aren't checked against measurements, and an error of 10 kJ/mol changes one 8-fold at 300 °C. The methods share their entropies, whose error can be tenfold too, and isn't in the spread.", "200 °C": {"log10_of_the_rate_per_s": {"ωB97M-V": 12.3, "PBE0-D3(BJ)": 13.0, "r²SCAN-D4": 13.0, "ωB97M(2)": 10.2}, "spread_across_methods_in_powers_of_ten": 2.8, "at the cap that kT/h sets": ["PBE0-D3(BJ)", "r²SCAN-D4"], "in_ωB97M-V": {"set_by": "the products' parting", "ΔH_kJ_per_mol": 96, "log10_of_the_prefactor_of_exp(−ΔH/RT)_per_s": 22.9}}, "300 °C": {"log10_of_the_rate_per_s": {"ωB97M-V": 13.1, "PBE0-D3(BJ)": 13.1, "r²SCAN-D4": 13.1, "ωB97M(2)": 12.4}, "spread_across_methods_in_powers_of_ten": 0.7, "at the cap that kT/h sets": ["ωB97M-V", "PBE0-D3(BJ)", "r²SCAN-D4"]}, "400 °C": "In every method it's at the cap that kT/h sets, 10^13.1 per s, so the energies don't limit it."}, "species": [{"species": "[HfPh4]2", "name": "tetraphenylhafnium dimer", "formula": "C48H40Hf2", "spin": "singlet", "starts_relaxed": {"by the learned potential": 128, "by DFT, until clearly higher": 3}, "in_PBE0-D3(BJ)": {"bonds_to_the_centre": [{"ligand": "Ph", "count": 2, "distances_Å": {"Hf–C": 2.233}, "bond_order": 0.76, "relaxed_force_constant_N_per_m": 177, "ligand's_intrinsic_charge_e": -0.37}, {"ligand": "Ph", "count": 4, "distances_Å": {"Hf–C": 2.212}, "bond_order": 0.83, "relaxed_force_constant_N_per_m": 193, "ligand's_intrinsic_charge_e": -0.35}, {"ligand": "Ph", "count": 2, "binds": "bridging", "distances_Å": {"Hf–C": [2.359, 2.498]}, "sum_of_those_bonds'_orders": 0.85, "ligand's_intrinsic_charge_e": -0.29}], "angles_degrees": {"C–Hf–C": [80, 84, 89, 92, 98, 101, 110, 115, 135, 158]}, "distance_between_the_centres_Å": 3.339, "bond_order_between_the_centres": 0.11, "centre's_charge_e": {"intrinsic": 1.34, "Bader": 2.31}, "dipole_moment_D": 2.94, "highest_filled_level_eV": -6.69, "orbital_gap_eV": 4.54, "zero_point_energy_kJ_per_mol": 1895.9, "entropy_at_298_K_J_per_mol_K": 1112, "strongest_harmonic_infrared_bands_[cm⁻¹,km/mol]": [[463, 107], [721, 367], [1098, 284], [3191, 130], [3205, 213]], "atoms_Å": "Hf 0.000 0.000 0.000; C -1.640 3.346 -4.011; C -2.670 4.140 -4.496; C -3.865 3.562 -4.896; C -4.023 2.186 -4.804; C -2.993 1.405 -4.302; C -1.768 1.955 -3.892; H -0.710 3.825 -3.723; H -2.537 5.214 -4.567; H -4.670 4.179 -5.279; H -4.954 1.724 -5.115; H -3.160 0.333 -4.228; C -0.519 -0.264 -6.332; C -0.331 -0.969 -7.513; C 0.488 -2.089 -7.530; C 1.117 -2.498 -6.363; C 0.924 -1.787 -5.187; C 0.102 -0.652 -5.135; H -1.167 0.606 -6.347; H -0.824 -0.644 -8.422; H 0.636 -2.641 -8.451; H 1.760 -3.370 -6.370; H 1.436 -2.132 -4.293; C 1.788 2.550 -4.534; C 2.713 3.569 -4.715; C 3.225 4.239 -3.614; C 2.811 3.883 -2.337; C 1.888 2.864 -2.168; C 1.348 2.169 -3.257; H 1.403 2.044 -5.418; H 3.034 3.840 -5.715; H 3.947 5.035 -3.750; H 3.212 4.398 -1.471; H 1.602 2.603 -1.154; C -2.916 0.276 -1.202; C -4.137 -0.374 -1.276; C -4.252 -1.582 -1.951; C -3.136 -2.135 -2.556; C -1.911 -1.489 -2.449; C -1.747 -0.270 -1.765; H -2.874 1.237 -0.709; H -5.011 0.080 -0.825; H -5.211 -2.081 -2.016; H -3.211 -3.067 -3.103; H -1.066 -1.967 -2.944; Hf -0.144 0.545 -3.291; C 2.289 1.804 1.449; C 3.496 2.036 2.096; C 4.417 1.009 2.238; C 4.125 -0.247 1.724; C 2.923 -0.462 1.066; C 1.965 0.552 0.908; H 1.580 2.622 1.371; H 3.715 3.019 2.496; H 5.358 1.185 2.745; H 4.838 -1.057 1.830; H 2.737 -1.454 0.663; C -0.057 -1.773 2.627; C -0.525 -2.699 3.549; C -1.674 -3.427 3.279; C -2.352 -3.224 2.086; C -1.878 -2.296 1.169; C -0.719 -1.545 1.411; H 0.846 -1.219 2.862; H 0.009 -2.852 4.480; H -2.042 -4.150 3.998; H -3.252 -3.788 1.869; H -2.435 -2.159 0.247; C 2.634 -0.528 -2.221; C 3.567 -1.533 -2.410; C 3.245 -2.854 -2.130; C 1.981 -3.163 -1.655; C 1.044 -2.150 -1.498; C 1.325 -0.800 -1.782; H 2.935 0.495 -2.405; H 4.562 -1.279 -2.755; H 3.981 -3.636 -2.267; H 1.718 -4.185 -1.412; H 0.066 -2.447 -1.121; C -1.234 2.050 1.885; C -1.784 3.211 2.414; C -1.987 4.312 1.596; C -1.645 4.245 0.251; C -1.098 3.082 -0.266; C -0.875 1.953 0.532; H -1.085 1.204 2.552; H -2.052 3.256 3.463; H -2.415 5.220 2.003; H -1.807 5.100 -0.395; H -0.859 3.062 -1.325"}}, {"species": "HfPh4", "name": "tetraphenylhafnium", "formula": "C24H20Hf", "spin": "singlet", "starts_relaxed": {"by the learned potential": 32, "by DFT, until clearly higher": 2}, "in_PBE0-D3(BJ)": {"bonds_to_the_centre": [{"ligand": "Ph", "count": 4, "distances_Å": {"Hf–C": 2.192}, "bond_order": 0.84, "relaxed_force_constant_N_per_m": 202, "ligand's_intrinsic_charge_e": -0.35}], "angles_degrees": {"C–Hf–C": [109, 110]}, "centre's_charge_e": {"intrinsic": 1.41, "Bader": 2.3}, "dipole_moment_D": 0.0, "highest_filled_level_eV": -7.15, "orbital_gap_eV": 5.64, "zero_point_energy_kJ_per_mol": 942.9, "entropy_at_298_K_J_per_mol_K": 691, "strongest_harmonic_infrared_bands_[cm⁻¹,km/mol]": [[241, 129], [719, 204], [1105, 221], [3193, 92], [3207, 112]], "atoms_Å": "Hf 0.000 0.000 0.000; C 0.150 -0.197 -3.066; C -0.205 -0.417 -4.390; C -1.515 -0.748 -4.702; C -2.463 -0.857 -3.693; C -2.099 -0.636 -2.374; C -0.783 -0.302 -2.025; H 1.184 0.068 -2.850; H 0.536 -0.330 -5.177; H -1.800 -0.920 -5.734; H -3.487 -1.114 -3.939; H -2.857 -0.726 -1.601; C -2.119 1.211 2.119; C -3.219 1.147 2.960; C -3.892 -0.055 3.131; C -3.463 -1.192 2.463; C -2.359 -1.119 1.625; C -1.660 0.080 1.429; H -1.607 2.161 2.000; H -3.555 2.035 3.484; H -4.753 -0.105 3.788; H -3.986 -2.132 2.598; H -2.038 -2.028 1.118; C 1.817 -2.652 -0.326; C 2.699 -3.625 0.119; C 3.111 -3.633 1.445; C 2.642 -2.668 2.323; C 1.759 -1.698 1.869; C 1.324 -1.663 0.536; H 1.506 -2.666 -1.366; H 3.067 -4.380 -0.566; H 3.801 -4.393 1.794; H 2.962 -2.673 3.359; H 1.398 -0.957 2.581; C 0.450 3.012 -0.435; C 1.028 4.274 -0.406; C 2.300 4.434 0.124; C 2.989 3.335 0.620; C 2.403 2.079 0.589; C 1.119 1.884 0.062; H -0.546 2.913 -0.862; H 0.490 5.130 -0.797; H 2.756 5.416 0.149; H 3.983 3.462 1.032; H 2.961 1.233 0.981"}}], "notes_on_the_results": {"remarks": ["The dimer is bridged by 2 Ph."]}, "run_times": ["search over shapes, conformers and spins, with the learned potential OrbMol-v2, 2 runs (45 to 90 atoms): 356 to 5,916 s each on 4 vCPUs (AMD EPYC).", "PBE0-D3(BJ) relaxations and vibrations, in the DFT code (90 atoms): 520 s on one H200.", "single points in four functionals, with PBE0's charges and bond orders, in the DFT code (90 atoms): 135 s on one H200.", "PBE0-D3(BJ) relaxations and vibrations, in the DFT code (45 atoms): 1,143 s on 32 vCPUs (AMD EPYC).", "single points in four functionals, with PBE0's charges and bond orders, in the DFT code (45 atoms): 419 s on 32 vCPUs (AMD EPYC).", "PBE0 single points without and with spin–orbit coupling, in the DFT code (90 atoms): 143 s on 32 vCPUs (Intel Xeon).", "PBE0 single points without and with spin–orbit coupling, in the DFT code (45 atoms): 77 s on 16 vCPUs (AMD EPYC)."]}